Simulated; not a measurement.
{"formula": "RbPbNpO6", "space_group": "Imma", "property": "orbital make-up of the electronic states", "method": {"name": "r²SCAN, with Löwdin's projections of the states", "program": "our DFT code", "known_error": "In our tests on 61 crystals, our DFT code and VASP agreed within 0.05 eV on a centre and 1 point on a share nine times in ten, but another choice of orbitals often changes a share by 10 to 60% of itself, and typically moves a centre by 0.1 eV, or by 0.3 for an early metal's d and 0.7 for a metal's p."}, "notes": ["Our DFT code projects the states on free atoms' orbitals, made orthogonal by Löwdin's method, and our own script averages over energy, so counts and shares are approximate.", "A shell's centre is the mean energy of the middle 80% of its filled states, over all its element's atoms, and its marks are the means around their 10% and 90% points. Its count includes its share of the bonds, so a formally empty shell has one too.", "What a shell has below the lowest energy that is counted, as in the 2s bands of N, O and F, is left out, so its count can be short.", "Energies are from the valence-band top, and states are counted down to −12 eV, or −17 for Rb 4p and Pb 6s. A shell may have gaps between its marks, so its centre is a mean and needn't be a level. Weight in a distant band can pull a mark far out, and the centre too.", "In reality the 5f states of Np are much changed by spin–orbit coupling and by correlation, which are left out, so their figures are only a rough guide.", "The shares of the highest filled and the lowest empty state are means over any states that are degenerate with them. Those within 0.3 eV can differ, since a flatter band nearby can outweigh that state.", "The rest of the states lies in shells that aren't named, such as most elements' outer s, or in no orbital, as between the atoms. Most metals' empty p shells aren't projected on, so their neighbours' counts and shares take in part of that weight.", "The d shell of Np is wide enough to take in part of the neighbours' states, so its weight in the filled states can be too high.", "These states are calculated without spin–orbit coupling, which would split Pb 6p and Rb 4p.", "The remaining notes are on the crystal's structure and ground state.", "The ground state's two gaps alone don't show whether spin–orbit coupling has inverted the bands.", "Where empty 5f levels set the gap, that in r²SCAN can be far narrower than a hybrid functional's, and we haven't tested it against measurement.", "With spin–orbit coupling a gap in r²SCAN is usually too narrow, unless the bands are inverted, so it needn't be nearer the real one than the gap without."], "structure": {"cell": {"a": 7.424, "b": 8.039, "c": 11.147}, "sites": [["Rb", "4e", 0, 0.25, 0.5933], ["Pb", "4c", 0.25, 0.25, 0.25], ["Np", "4a", 0, 0, 0], ["O", "4e", 0, 0.25, 0.3325], ["O", "4e", 0, 0.25, 0.9464], ["O", "16j", 0.1872, 0.0511, 0.1178]], "relaxed_in": "r²SCAN", "starting_structure": "a calculated one from the Alexandria database"}, "values": {"filled_shells": {"Rb 4p": {"electrons_per_atom": 6.0, "centre_eV": -9.35, "lower_mark_eV": -9.4, "upper_mark_eV": -9.3}, "Pb 6s": {"electrons_per_atom": 1.0, "centre_eV": -6.87, "lower_mark_eV": -11.2, "upper_mark_eV": -4.1}, "Pb 6p": {"electrons_per_atom": 0.8, "centre_eV": -3.46, "lower_mark_eV": -4.6, "upper_mark_eV": -1.3}, "Np 6d": {"electrons_per_atom": 1.7, "centre_eV": -3.28, "lower_mark_eV": -4.5, "upper_mark_eV": -2.0}, "Np 5f": {"electrons_per_atom": 3.5, "centre_eV": -2.08, "lower_mark_eV": -3.3, "upper_mark_eV": -0.6}, "O 2p": {"electrons_per_atom": 4.6, "centre_eV": -2.03, "lower_mark_eV": -4.1, "upper_mark_eV": -0.4}}, "shares_within_0.3_eV_of_the_valence_band_top_percent": {"O 2p": 83, "Np 5f": 9, "the rest": 7}, "shares_within_0.3_eV_of_the_conduction_band_bottom_percent": {"Np 5f": 99}, "shares_of_the_highest_filled_state_percent": {"O 2p": 82, "Np 5f": 11, "the rest": 7}, "shares_of_the_lowest_empty_state_percent": {"Np 5f": 99}}, "ground_state": {"method": "r²SCAN", "program": "our DFT code", "energy_above_hull_meV_per_atom": 108, "magnetic_order": "none"}, "notes_on_the_results": {"notes": ["The highest energy at which Rb 4p holds most of the states is −9.26 eV, and the next band begins 1.35 eV above that."]}, "run_times": {"this_property": ["Our DFT code, r²SCAN single point with density of states (18 atoms, 5×5×5 k-mesh, 10×10×10 k-mesh for the density of states): 47 s on 16 vCPUs (Intel Xeon)."]}}